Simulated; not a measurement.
{"material": "amorphous La₃₉Ti₃₇Si₂₄ oxide", "family": "optical oxide films and glasses", "design": {"base": "La", "second": "Si", "second_percent": 24, "third": "Ti", "third_percent": 37, "fourth": null, "fourth_percent": 0}, "nominal_atomic_percent": {"La": 13.9, "O": 64.35, "Si": 8.56, "Ti": 13.19}, "method": "One cell of this glass, which learned potentials quenched from the melt and DFT then relaxed. One cell's values scatter about the glass's. Springs kept the hot anions from pairing. So fast a quench leaves more disorder than a real glass has, and the composition may really crystallise or unmix. VASP then calculated the cells in r²SCAN+rVV10 at one k-point, without spin. A cell counts as relaxed if no force is over 0.15 eV/Å. A learned potential proposes how the ions follow a strain or a field, and directions in which it slides are pinned. That can leave one cell's modulus a fifth too high. The moduli are Voigt's averages, an upper bound. Neighbours are counted within 1.32 times the cation's usual distance to its three nearest anions, and their means are over the cations. The mean bond length averages each kind of bond's median. The formation energy is from the elements' crystals and molecules, whose runs had their own cutoff and k-meshes, with no correction. The electrons' responses are plain r²SCAN's. The spectrum is of independent electrons on a finer mesh, with the empty bands raised by HSE06's shift. Tauc's line is fitted where α is 30,000 to 200,000 per cm, and no gap is given where it ends well below the cells' lowest transitions. The index is at 633 nm, from ε∞ in a finite field, with that spectrum's dispersion.", "check_against_measurements": {"summary": "Against measurements on dense films and bulk glasses of oxides and oxynitrides, this method's mean error, and its root-mean-square error in a change, were: density 1% low and 5% (45 cases); Young's modulus 18% low and 21% (29 cases); index 1% high and 3% (34 cases); dielectric constant κ 3% low and 37% (76 cases); Tauc gap 13% low and 23% (31 cases, and 1 with no value). Over amorphous materials of all sorts, they were 1% high and 2% for 50 bond lengths, and 1% high and 13% for 53 coordination numbers. No formation energy or thermal conductivity was compared.", "properties": {"density": {"bar": "met", "least_change_taken_as_resolved": "12%"}, "Young's modulus": {"bar": "missed, with an error in a change of 21% (23% among films), against a bar of 11% and 64% for predicting no change", "least_change_taken_as_resolved": "26%"}, "refractive index": {"bar": "missed, with an error in a change of 4.1% among films, against a bar of 3.5% and 19% for predicting no change", "least_change_taken_as_resolved": "7%"}, "dielectric constant κ": {"bar": "missed, with an error in a change of 37% (45% among films), against a bar of 15% and 90% for predicting no change", "least_change_taken_as_resolved": "57%"}, "Tauc gap": {"bar": "missed, with an error in a change of 23%, against a bar of 9% and 39% for predicting no change", "least_change_taken_as_resolved": "26%"}, "mean bond length": {"bar": "missed, with an error in a change of 2.7% among films, against a bar of 2% and 22% for predicting no change", "least_change_taken_as_resolved": "4%"}, "mean coordination number": {"bar": "missed, with an error in a change of 13% (15% among films), against a bar of 10% and 69% for predicting no change", "least_change_taken_as_resolved": "17%"}}}, "known_limit": "In the comparison with measurements, five of nine films with much La or Zr had a calculated κ of 1.6 to 1.8 times the measured one, though two of LaLuO₃ had a third too little. So a rise in κ that comes from adding either may not be real.", "atoms_in_the_cell": {"La": 14, "O": 65, "Si": 9, "Ti": 13}, "density_g_per_cm3": 4.684, "youngs_modulus_gpa": 86.101, "mean_coordination": 5.833, "mean_bond_length_angstrom": 2.17, "formation_energy_ev_per_atom": -3.455, "static_dielectric_constant": 18.828, "refractive_index": 2.015, "tauc_gap_ev": 4.572, "bulk_modulus_gpa": 92.565, "shear_modulus_gpa": 32.009, "electronic_dielectric_constant": 3.918, "hse06_gap_between_levels_at_gamma_ev": 4.48, "failures": [], "structure_from_the_learned_potential": {"cubic_cell_side_angstrom": 11.119, "positions_angstrom": {"La": [[4.795, 4.135, 4.441], [6.658, 2.17, 7.469], [9.995, 4.106, 8.16], [1.571, 10.107, 1.314], [9.399, 7.881, 0.155], [4.207, 7.771, 9.763], [5.857, 9.684, 5.57], [2.329, 1.628, 7.786], [0.713, 6.526, 3.239], [3.977, 2.108, 11.078], [0.988, 2.448, 3.806], [8.082, 0.981, 10.764], [9.17, 7.351, 6.196], [9.424, 9.693, 3.413]], "O": [[5.731, 1.108, 9.8], [7.613, 8.979, 7.133], [7.979, 3.353, 4.107], [10.66, 6.523, 9.393], [6.482, 10.554, 3.324], [4.35, 6.443, 0.572], [0.645, 9.091, 10.017], [10.376, 7.803, 4.295], [7.924, 5.557, 10.579], [9.938, 1.637, 3.889], [2.367, 1.209, 2.221], [2.397, 8.19, 4.99], [1.879, 6.734, 10.089], [2.163, 8.047, 2.182], [1.97, 10.476, 6.166], [8.202, 7.707, 2.123], [0.202, 1.278, 6.115], [0.994, 10.23, 3.734], [0.294, 0.071, 8.419], [10.529, 9.303, 1.54], [4.178, 9.09, 0.799], [3.533, 6.228, 8.202], [10.014, 2.253, 9.741], [4.811, 0.505, 1.602], [4.911, 0.467, 7.301], [9.325, 9.965, 9.823], [7.572, 0.769, 5.146], [4.125, 3.251, 8.556], [5.602, 9.652, 8.947], [5.597, 1.858, 3.831], [0.044, 0.34, 11.037], [3.676, 5.92, 2.982], [10.93, 8.723, 7.433], [9.724, 10.467, 5.79], [7.011, 10.075, 0.498], [8.91, 2.413, 6.893], [3.63, 10.454, 4.087], [7.926, 1.3, 2.372], [7.931, 5.95, 4.525], [3.315, 5.165, 6.114], [0.439, 4.313, 10.406], [7.566, 8.422, 4.594], [7.573, 3.211, 9.449], [2.529, 8.438, 7.975], [6.208, 5.42, 2.66], [4.064, 3.447, 2.049], [5.788, 3.982, 0.104], [1.291, 4.66, 4.694], [5.774, 4.193, 6.541], [1.134, 6.368, 6.864], [5.45, 8.222, 2.89], [1.239, 3.714, 7.228], [8.239, 3.35, 0.866], [7.719, 0.258, 8.487], [8.311, 5.864, 7.95], [3.401, 0.097, 9.441], [0.026, 6.363, 0.907], [7.501, 7.834, 9.641], [4.796, 7.769, 6.296], [3.176, 2.169, 4.61], [5.844, 5.849, 8.981], [1.859, 2.146, 10.115], [10.765, 2.544, 1.587], [9.931, 4.505, 3.214], [9.764, 4.84, 5.847]], "Si": [[1.652, 4.926, 6.255], [8.887, 4.641, 4.512], [6.947, 0.982, 3.638], [7.385, 6.285, 9.172], [7.359, 4.044, 10.812], [10.894, 10.459, 9.787], [0.569, 5.905, 10.58], [2.219, 9.785, 4.685], [4.906, 0.012, 8.883]], "Ti": [[3.854, 1.064, 3.278], [7.551, 9.609, 8.738], [9.476, 1.264, 5.634], [3.146, 7.282, 6.579], [3.873, 7.506, 2.086], [9.116, 2.877, 2.486], [4.623, 4.816, 7.845], [5.656, 9.967, 1.617], [4.926, 4.949, 1.515], [0.229, 2.431, 10.871], [0.194, 10.467, 6.705], [0.936, 7.754, 8.575], [7.069, 7.166, 3.315]]}}, "structure_relaxed_by_dft": {"cubic_cell_side_angstrom": 11.101, "positions_angstrom": {"La": [[4.793, 4.132, 4.424], [6.635, 2.177, 7.463], [9.976, 4.101, 8.167], [1.571, 10.098, 1.308], [9.383, 7.867, 0.162], [4.208, 7.756, 9.743], [5.853, 9.681, 5.574], [2.326, 1.594, 7.755], [0.706, 6.524, 3.248], [3.974, 2.115, 11.057], [0.985, 2.417, 3.811], [8.073, 0.98, 10.745], [9.136, 7.343, 6.191], [9.402, 9.689, 3.419]], "O": [[5.732, 1.105, 9.793], [7.596, 8.962, 7.128], [7.968, 3.344, 4.098], [10.65, 6.51, 9.383], [6.453, 10.546, 3.321], [4.319, 6.436, 0.571], [0.661, 9.077, 9.989], [10.365, 7.813, 4.312], [7.906, 5.555, 10.572], [9.915, 1.63, 3.888], [2.372, 1.202, 2.212], [2.377, 8.176, 4.989], [1.892, 6.727, 10.074], [2.157, 8.051, 2.202], [1.977, 10.457, 6.174], [8.206, 7.673, 2.128], [0.214, 1.272, 6.085], [0.984, 10.239, 3.741], [0.27, 0.077, 8.393], [10.503, 9.304, 1.531], [4.158, 9.079, 0.784], [3.513, 6.209, 8.185], [10.008, 2.249, 9.726], [4.815, 0.513, 1.585], [4.891, 0.47, 7.29], [9.312, 9.946, 9.801], [7.557, 0.767, 5.138], [4.147, 3.226, 8.523], [5.593, 9.635, 8.927], [5.595, 1.881, 3.799], [0.04, 0.339, 11.017], [3.674, 5.922, 2.994], [10.917, 8.707, 7.426], [9.69, 10.454, 5.799], [7.011, 10.055, 0.503], [8.899, 2.409, 6.896], [3.627, 10.438, 4.082], [7.933, 1.284, 2.363], [7.907, 5.943, 4.522], [3.306, 5.143, 6.098], [0.456, 4.298, 10.396], [7.546, 8.418, 4.585], [7.57, 3.214, 9.428], [2.545, 8.42, 7.949], [6.192, 5.409, 2.653], [4.019, 3.454, 2.029], [5.775, 3.98, 0.106], [1.285, 4.642, 4.674], [5.779, 4.208, 6.521], [1.131, 6.352, 6.859], [5.454, 8.215, 2.859], [1.235, 3.691, 7.218], [8.225, 3.327, 0.864], [7.703, 0.261, 8.466], [8.304, 5.865, 7.948], [3.395, 0.086, 9.449], [0.038, 6.354, 0.911], [7.482, 7.831, 9.637], [4.801, 7.742, 6.26], [3.186, 2.158, 4.618], [5.822, 5.852, 8.962], [1.861, 2.129, 10.088], [10.763, 2.533, 1.596], [9.91, 4.513, 3.204], [9.75, 4.839, 5.844]], "Si": [[1.64, 4.906, 6.241], [8.872, 4.638, 4.508], [6.94, 0.991, 3.626], [7.364, 6.283, 9.164], [7.35, 4.034, 10.8], [10.88, 10.439, 9.767], [0.581, 5.892, 10.565], [2.214, 9.776, 4.685], [4.897, 0.011, 8.878]], "Ti": [[3.855, 1.064, 3.276], [7.545, 9.595, 8.732], [9.468, 1.265, 5.64], [3.147, 7.261, 6.561], [3.86, 7.503, 2.085], [9.116, 2.873, 2.484], [4.611, 4.806, 7.822], [5.641, 9.954, 1.612], [4.902, 4.949, 1.505], [0.241, 2.417, 10.858], [0.182, 10.435, 6.694], [0.945, 7.727, 8.553], [7.053, 7.154, 3.31]]}}, "run_times": ["melt and quench on the learned potential PET-MAD-S 1.6 (with VASP's single points, to correct its pressure), 6 runs (98 to 101 atoms): 5,763 to 11,976 s each on 4 vCPUs (AMD EPYC).", "r²SCAN+rVV10 relaxation in VASP, 6 runs (98 to 101 atoms): 455 to 1,362 s each on 16 vCPUs (AMD EPYC, Intel Xeon).", "r²SCAN response to a field in VASP, 4 runs (98 to 101 atoms): 2,800 to 3,387 s each on 16 vCPUs (AMD EPYC).", "r²SCAN+rVV10 force constants in VASP, 4 runs (98 to 101 atoms): 833 to 1,207 s each on 16 vCPUs (AMD EPYC).", "r²SCAN+rVV10 elastic constants in VASP, 6 runs (98 to 101 atoms): 1,222 to 4,411 s each on 16 vCPUs (AMD EPYC, Intel Xeon).", "HSE06 levels in VASP, 4 runs (98 to 101 atoms): 234 to 577 s each on 16 vCPUs (AMD EPYC).", "r²SCAN optical spectrum in VASP, 4 runs (98 to 101 atoms): 669 to 1,714 s each on 16 vCPUs (AMD EPYC, Intel Xeon)."]}